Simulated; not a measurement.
{"material": "amorphous SiO₂/largely crystalline HfO₂ with an oxide layer of 50% Be and 50% Zr", "family": "dipole layers between amorphous silica and largely crystalline hafnia", "design": {"dopant": "Zr", "codopant": "Be", "share": 50}, "added_cations_1e14_per_cm2": {"Be": 3.63, "Zr": 3.63}, "method": "Learned potentials made this structure. NEP89 quenched the two films, and PET-MAD relaxed them, and then, with every mass set to 25 u, melted the middle of the stack at 5000 K, held it at 3200 K for 4.5 ps, cooled it to 1400 K in 9 ps and then to 100 K, and relaxed it. r²SCAN at 500 eV (PAW, Γ point, dipole correction) then relaxed it for up to 12 steps, towards 0.12 eV/Å. Atoms tagged 0 stayed where the potentials put them, and those tagged 2 moved as one body. The undoped stacks' and crystalline oxides' values were calculated beforehand in the DFT code, with the same PAW files. A threshold shift is the vacuum step of a blank, which is the same stack with a layer of HfO₂, less this stack's.", "check_against_measurements": "This method missed its check: for six elements, differences between mean shifts were 0.32 V off, where 0.25 was allowed and predicting no change gives 0.44. That supports a large change's direction, and not its size. The other quantities are unchecked. No measured shift was compared for Be. No measured shift was compared for Zr.", "limits": "There is no silicon channel, gate metal or fixed charge, and the layer was put at the interface by hand. The potentials have no explicit long-range electrostatics. PET-MAD's energies favour large dipoles more than r²SCAN's do, so it probably exaggerates differences between layers. The slab's free faces can set its gap. The melt's height is fixed by an assumed volume for each oxide, which the added thickness mostly repeats.", "note": "This is one small glass. Its step scatters from glass to glass by 0.6 to 1.2 V, depending on the layer, so only the mean of many is a prediction. A state's shares are as the DFT code divides it among the atoms, and another division would give other shares.", "zero_of_the_shifts": "The blank only adds HfO₂ to HfO₂, which should shift nothing, yet its vacuum step lies 0.26 ± 0.05 V from that of the stack with no layer, for an unknown cause. So the zero of these shifts is unsure by about that much, and those from the blank were mostly more negative than the measured ones.", "threshold_shift_of_all_cells_V": {"mean": 0.034, "standard_error": 0.067, "cells": 128, "mean_from_the_stack_with_no_layer": 0.299}, "r2SCAN": {"vacuum_step_hafnia_less_silica_eV": -2.648, "slab_gap_eV": 3.546, "highest_filled_state_shares": {"Si": 0.03, "O": 0.94, "Hf": 0.0, "Be": 0.03, "Zr": 0.0}, "lowest_empty_state_shares": {"Si": 0.0, "O": 0.39, "Hf": 0.6, "Be": 0.0, "Zr": 0.01}, "threshold_shift_V": 0.853, "largest_force_left_eV_per_angstrom": 0.149, "dopants": {"Be": {"effective_coordination_number": 3.31, "oxygen_bond_angstrom": 1.572, "share_of_its_oxygens_on_Si": 0.4, "share_of_its_oxygens_on_Hf": 0.3}, "Zr": {"effective_coordination_number": 4.88, "oxygen_bond_angstrom": 2.048, "share_of_its_oxygens_on_Si": 0.28, "share_of_its_oxygens_on_Hf": 0.56}}, "Si_O_Si_bridges": 42, "oxygens_on_one_Si": 12, "O_O_bonds": 0}, "structure_from_the_learned_potentials": {"cell_angstrom": [10.5, 10.5, 28.0], "elements": "Si O O Si O O Si O O O O O O O O O O O Si Si O Si O O O O Si Si O O Si O O Si Si O Si O Si Si O O O O Si Si O O O O O O O Si Si O O O Si Si Si O O Si O O O Si O O O Si O O O O Hf O O O O Hf O O O O Hf O O O O O O Hf O Hf O O Hf O O O O Hf Hf Hf Hf Hf O Hf Hf Hf Hf O Hf Hf Hf O Hf O O O O Hf O Hf O O O O O O O O O O Hf O O Hf O Hf O O Be O Zr O O O O Be O Zr O Be O O O O O Be Zr Zr", "tags": "00100110100011011001000010011011101100100111100001101101110010010111010111121121111211222212122221221222112121112122112211122111221212221122211211111111111111111111", "positions_angstrom": [[9.808, 4.388, 5.902], [6.827, 3.411, 7.696], [9.993, 1.395, 12.295], [0.954, 9.727, 6.349], [6.502, 7.398, 5.353], [4.938, 6.549, 9.711], [2.943, 4.456, 8.975], [2.878, 5.903, 8.258], [8.682, 7.541, 9.682], [0.759, 0.532, 5.364], [5.803, 4.938, 5.905], [9.678, 7.114, 7.357], [5.967, 4.221, 10.285], [4.088, 1.471, 11.61], [9.866, 4.404, 7.517], [3.178, 8.347, 9.26], [7.446, 1.681, 11.414], [4.779, 7.23, 7.19], [6.358, 0.833, 6.337], [7.181, 0.754, 10.1], [8.28, 4.0, 5.508], [10.03, 7.358, 5.794], [0.396, 3.266, 5.409], [7.738, 0.859, 7.236], [5.314, 3.142, 13.327], [0.888, 8.255, 5.668], [6.811, 3.658, 6.099], [10.043, 7.045, 10.481], [2.415, 9.974, 11.139], [4.859, 0.7, 7.053], [10.493, 4.213, 9.003], [2.861, 7.503, 11.901], [5.753, 0.652, 13.598], [3.263, 0.778, 7.488], [5.806, 3.248, 8.964], [3.28, 4.678, 10.549], [3.914, 7.117, 8.534], [10.159, 9.804, 7.371], [4.571, 1.695, 13.143], [6.037, 6.415, 6.549], [4.265, 3.652, 8.515], [8.039, 9.504, 12.789], [6.093, 1.697, 9.325], [1.533, 3.766, 8.732], [4.801, 5.284, 10.727], [0.844, 1.93, 6.214], [7.196, 6.24, 7.707], [6.655, 10.052, 5.356], [10.175, 5.834, 5.227], [1.636, 1.993, 10.954], [10.42, 5.608, 9.829], [2.39, 1.992, 6.777], [0.808, 8.044, 10.271], [2.844, 0.969, 10.683], [7.415, 8.677, 5.751], [10.418, 3.7, 15.558], [9.925, 3.079, 10.033], [3.208, 0.947, 9.101], [9.21, 0.554, 7.883], [8.287, 7.394, 8.125], [0.187, 2.548, 11.399], [6.299, 2.237, 5.493], [8.869, 8.301, 5.106], [2.33, 8.436, 10.669], [10.222, 1.77, 7.414], [0.26, 3.829, 12.398], [6.55, 9.859, 10.55], [6.375, 3.267, 14.558], [7.6, 8.695, 7.393], [8.697, 0.504, 9.424], [2.43, 9.941, 7.017], [3.466, 6.451, 13.001], [6.283, 0.501, 19.071], [9.98, 7.958, 18.451], [1.85, 7.395, 17.132], [6.32, 9.047, 22.883], [9.657, 4.169, 17.314], [7.248, 7.17, 14.443], [2.821, 9.05, 22.884], [9.852, 0.185, 19.186], [6.404, 5.52, 19.087], [8.109, 6.945, 18.614], [1.111, 4.869, 17.588], [4.566, 6.644, 20.88], [5.541, 8.981, 15.412], [4.492, 0.446, 17.008], [4.564, 2.646, 22.456], [9.818, 6.608, 22.841], [1.068, 9.369, 21.071], [2.818, 3.795, 22.894], [9.852, 8.994, 15.145], [6.315, 1.353, 22.827], [2.805, 0.204, 19.251], [2.818, 10.484, 21.351], [1.06, 1.398, 20.871], [6.32, 10.484, 21.354], [4.564, 1.394, 20.871], [4.479, 5.597, 17.153], [9.819, 10.488, 21.357], [9.82, 9.052, 22.889], [4.912, 3.3, 18.319], [4.569, 9.367, 21.065], [8.068, 1.397, 20.875], [4.57, 7.9, 22.461], [1.189, 1.385, 18.699], [8.258, 1.458, 18.729], [1.065, 2.646, 22.461], [2.834, 0.702, 15.875], [6.313, 3.795, 22.884], [0.986, 6.571, 18.692], [6.252, 4.338, 17.123], [0.4, 4.835, 14.025], [8.071, 7.9, 22.462], [5.626, 2.835, 15.93], [6.316, 5.235, 21.36], [2.817, 5.236, 21.367], [3.002, 4.088, 17.894], [10.067, 2.612, 18.509], [1.069, 7.902, 22.466], [9.816, 1.356, 22.832], [8.098, 5.638, 16.964], [4.388, 8.358, 17.678], [2.656, 2.837, 19.381], [9.818, 5.238, 21.368], [8.071, 6.646, 20.879], [4.796, 6.783, 18.835], [2.642, 9.379, 15.158], [8.116, 0.28, 17.124], [8.069, 4.12, 21.074], [8.072, 9.369, 21.069], [2.906, 5.744, 19.259], [2.818, 6.607, 22.837], [5.645, 8.64, 12.915], [2.814, 1.353, 22.822], [1.067, 4.122, 21.079], [6.321, 6.604, 22.832], [9.742, 9.48, 17.045], [7.901, 8.305, 17.076], [4.563, 4.117, 21.069], [8.066, 2.649, 22.461], [9.815, 3.797, 22.893], [4.38, 1.442, 18.788], [6.413, 8.095, 19.014], [1.064, 6.649, 20.883], [7.878, 5.908, 15.17], [4.289, 6.988, 14.328], [8.208, 1.052, 13.021], [4.736, 5.707, 12.281], [7.79, 3.173, 17.782], [6.774, 4.772, 15.072], [2.38, 2.33, 17.036], [6.647, 9.228, 11.915], [9.743, 7.038, 12.067], [8.957, 7.929, 13.726], [2.193, 5.716, 13.729], [5.792, 7.679, 14.157], [9.41, 6.01, 14.58], [9.689, 5.487, 19.134], [3.317, 1.533, 14.171], [0.952, 0.19, 16.999], [7.776, 2.518, 14.284], [5.527, 9.713, 14.005], [3.406, 7.851, 15.982], [6.234, 9.456, 17.336]]}, "structure_after_r2SCAN": {"cell_angstrom": [10.5, 10.5, 28.0], "elements": "Si O O Si O O Si O O O O O O O O O O O Si Si O Si O O O O Si Si O O Si O O Si Si O Si O Si Si O O O O Si Si O O O O O O O Si Si O O O Si Si Si O O Si O O O Si O O O Si O O O O Hf O O O O Hf O O O O Hf O O O O O O Hf O Hf O O Hf O O O O Hf Hf Hf Hf Hf O Hf Hf Hf Hf O Hf Hf Hf O Hf O O O O Hf O Hf O O O O O O O O O O Hf O O Hf O Hf O O Be O Zr O O O O Be O Zr O Be O O O O O Be Zr Zr", "tags": "00100110100011011001000010011011101100100111100001101101110010010111010111121121111211222212122221221222112121112122112211122111221212221122211211111111111111111111", "positions_angstrom": [[9.808, 4.388, 5.902], [6.827, 3.411, 7.696], [10.084, 1.436, 12.27], [0.954, 9.727, 6.349], [6.502, 7.398, 5.353], [4.944, 6.594, 9.706], [2.951, 4.458, 8.974], [2.878, 5.903, 8.258], [8.697, 7.479, 9.703], [0.759, 0.532, 5.364], [5.803, 4.938, 5.905], [9.678, 7.114, 7.357], [6.006, 4.279, 10.249], [4.138, 1.558, 11.464], [9.866, 4.404, 7.517], [3.145, 8.362, 9.204], [7.473, 1.471, 11.518], [4.779, 7.23, 7.19], [6.358, 0.833, 6.337], [7.201, 0.74, 10.086], [8.28, 4.0, 5.508], [10.03, 7.358, 5.794], [0.396, 3.266, 5.409], [7.738, 0.859, 7.236], [5.507, 3.307, 13.026], [0.888, 8.255, 5.668], [6.811, 3.658, 6.099], [10.093, 7.006, 10.446], [2.409, 10.026, 11.112], [4.859, 0.7, 7.053], [10.517, 4.2, 8.971], [2.853, 7.555, 11.799], [5.531, 0.84, 13.646], [3.263, 0.778, 7.488], [5.818, 3.27, 8.961], [3.309, 4.704, 10.546], [3.914, 7.117, 8.534], [10.159, 9.804, 7.371], [4.583, 1.96, 12.965], [6.037, 6.415, 6.549], [4.265, 3.652, 8.515], [8.009, 9.461, 12.425], [6.144, 1.757, 9.38], [1.555, 3.752, 8.72], [4.833, 5.315, 10.697], [0.844, 1.93, 6.214], [7.196, 6.24, 7.707], [6.655, 10.052, 5.356], [10.175, 5.834, 5.227], [1.661, 2.041, 10.892], [10.515, 5.605, 9.789], [2.39, 1.992, 6.777], [0.765, 8.114, 10.278], [2.859, 1.012, 10.638], [7.415, 8.677, 5.751], [10.37, 4.06, 15.152], [9.911, 3.08, 9.988], [3.215, 0.951, 9.076], [9.21, 0.554, 7.883], [8.287, 7.394, 8.125], [0.216, 2.588, 11.336], [6.299, 2.237, 5.493], [8.869, 8.301, 5.106], [2.312, 8.505, 10.598], [10.222, 1.77, 7.414], [0.31, 3.917, 12.25], [6.485, 9.83, 10.297], [6.504, 3.435, 14.307], [7.6, 8.695, 7.393], [8.73, 0.521, 9.429], [2.43, 9.941, 7.017], [3.501, 6.546, 12.889], [6.258, 1.009, 18.71], [9.968, 8.474, 18.07], [1.771, 7.899, 16.7], [6.305, 9.579, 22.486], [9.643, 4.666, 16.853], [7.269, 7.4, 14.151], [2.807, 9.582, 22.488], [9.844, 0.693, 18.766], [6.389, 6.014, 18.748], [8.104, 7.445, 18.245], [1.085, 5.362, 17.165], [4.551, 7.177, 20.484], [5.53, 9.144, 15.193], [4.5, 0.865, 16.64], [4.55, 3.179, 22.06], [9.803, 7.14, 22.445], [1.053, 9.901, 20.675], [2.803, 4.327, 22.498], [9.544, 9.798, 14.668], [6.301, 1.886, 22.431], [2.784, 0.717, 18.866], [2.804, 11.016, 20.955], [1.046, 1.931, 20.475], [6.305, 11.017, 20.958], [4.549, 1.926, 20.474], [4.468, 6.105, 16.772], [9.804, 11.021, 20.961], [9.805, 9.584, 22.493], [4.878, 3.826, 17.989], [4.554, 9.899, 20.669], [8.054, 1.93, 20.479], [4.555, 8.433, 22.065], [1.179, 1.888, 18.293], [8.235, 1.98, 18.343], [1.051, 3.179, 22.065], [2.822, 1.117, 15.495], [6.298, 4.328, 22.488], [0.96, 7.071, 18.283], [6.224, 4.793, 16.762], [0.326, 5.246, 13.62], [8.056, 8.433, 22.065], [5.577, 3.266, 15.634], [6.302, 5.767, 20.964], [2.802, 5.768, 20.97], [2.97, 4.574, 17.49], [10.061, 3.107, 18.043], [1.054, 8.435, 22.07], [9.801, 1.888, 22.436], [7.981, 6.126, 16.654], [4.279, 8.857, 17.434], [2.601, 3.374, 19.001], [9.803, 5.77, 20.971], [8.057, 7.179, 20.483], [4.775, 7.252, 18.47], [2.828, 9.799, 14.721], [8.06, 0.782, 16.777], [8.054, 4.653, 20.678], [8.057, 9.902, 20.672], [2.876, 6.245, 18.859], [2.804, 7.14, 22.441], [5.543, 8.841, 12.711], [2.799, 1.886, 22.426], [1.052, 4.654, 20.683], [6.306, 7.137, 22.436], [9.672, 10.025, 16.696], [7.917, 8.802, 16.706], [4.549, 4.65, 20.673], [8.052, 3.181, 22.065], [9.801, 4.33, 22.497], [4.357, 1.947, 18.368], [6.396, 8.582, 18.628], [1.049, 7.182, 20.487], [7.936, 6.237, 14.97], [4.306, 7.177, 14.169], [8.405, 0.947, 13.102], [4.783, 5.787, 12.235], [7.766, 3.682, 17.449], [7.069, 4.925, 14.736], [2.471, 2.741, 16.714], [6.581, 9.278, 11.68], [9.898, 6.861, 12.09], [9.0, 8.178, 13.553], [2.228, 5.818, 13.617], [5.797, 7.89, 13.929], [9.54, 6.49, 14.672], [9.683, 6.003, 18.742], [3.229, 2.111, 13.877], [0.946, 0.656, 16.574], [7.79, 2.477, 14.212], [5.325, 9.888, 13.796], [3.432, 8.254, 15.685], [6.181, 9.909, 17.01]]}, "run_times": ["melt and quench of 2 cells with the learned potential PET-MAD, 64 runs (164 atoms): 2,131 to 5,766 s each on 4 vCPUs (AMD EPYC, Intel Xeon).", "r²SCAN relaxation, 128 runs (164 atoms): 101 to 643 s each on 16 vCPUs (AMD EPYC, Intel Xeon).", "HSE06 single point, 4 runs (164 atoms): 531 to 794 s each on 16 vCPUs (AMD EPYC, Intel Xeon)."]}